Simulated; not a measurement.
{"formula": "Nb5SnB2", "space_group": "I4/mcm", "property": "electric field gradients and quadrupole couplings", "method": {"name": "r²SCAN", "program": "dft", "known_error": "In our tests on 74 crystals, 83 quadrupole couplings of various elements lay typically 10% from the measured ones, and within 25% four times in five, though small ones can be far off."}, "notes": ["The gradients are for atoms at rest. Vzz is the tensor's principal value of largest size. A coupling is the size of eQVzz/h, for the isotope's tabulated quadrupole moment Q (Stone, IAEA, INDC(NDS)-0833, 2021). A site's number counts its element's sites in the structure's order.", "Spin–orbit coupling is left out, which can move the gradients at and beside Sn. In our tests it moved some heavy elements' by next to nothing, and Bi's in Bi₂Se₃ by over half."], "caution": "Some of these results are doubtful; see the notes after them.", "values": {"sites": {"Nb1": {"Vzz_1e21_V_per_m2": 7.32, "asymmetry": 0.0, "isotope": "93Nb", "quadrupole_coupling_size_MHz": 56.6, "highest_NQR_line_MHz": 9.44}, "Nb2": {"Vzz_1e21_V_per_m2": -4.54, "asymmetry": 0.14, "isotope": "93Nb", "quadrupole_coupling_size_MHz": 35.1, "highest_NQR_line_MHz": 5.85}, "Sn": {"Vzz_1e21_V_per_m2": 4.62, "asymmetry": 0.0}, "B": {"Vzz_1e21_V_per_m2": 0.77, "asymmetry": 0.02, "Vzz_axis": "at right angles to c (towards a neighbouring B)", "isotope": "11B", "quadrupole_coupling_size_MHz": 0.753, "highest_NQR_line_MHz": 0.376}}}, "structure": {"cell": {"a": 6.387, "c": 12.084}, "sites": [["Nb", "4c", 0, 0, 0], ["Nb", "16l", 0.1653, 0.6653, 0.129], ["Sn", "4a", 0, 0, 0.25], ["B", "8h", 0.3805, 0.8805, 0]], "relaxed_in": "r²SCAN", "starting_structure": "a calculated one from the Alexandria database"}, "ground_state": {"method": "r²SCAN", "program": "dft", "energy_above_hull_meV_per_atom": 57, "magnetic_order": "none"}, "notes_on_the_results": {"notes": ["Among the atoms of B, Vzz lies along 2 different directions.", "By Löwdin's projections, B's p orbital along the axis of Vzz holds 0.77 electrons, and the two across it 0.93 each on average. These counts move charge from anions to cations, so they compare only between sites with like neighbours, and to about 0.03 electron. In our tests an imbalance of under 0.2 electron followed the gradient poorly.", "At Nb1, Nb2 and Sn, a coarser mesh of k-points may change the gradient by up to a quarter, or by 0.04 × 10²¹ V/m² where it is small."]}, "run_times": {"this_property": ["r²SCAN single point with electric field gradients (16 atoms, 800 k-points): 17 s on 16 vCPUs (AMD EPYC).", "r²SCAN single point with electric field gradients (16 atoms, 392 k-points): 18 s on 4 vCPUs (AMD EPYC).", "r²SCAN single point (16 atoms, 392 k-points): 23 s on 4 vCPUs (AMD EPYC).", "Together these used 7.3 vCPU-minutes."]}}